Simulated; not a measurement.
{"formula": "Mg3AuZn8", "space_group": "R3m", "property": "relaxed structure and formation energy", "method": {"name": "r²SCAN", "program": "dft", "known_error": "On alloys and other crystals with few anions or none in our tests, it missed measured formation enthalpies by 0.05 eV per atom and volumes by 1.5% on average. Its competing phases and elements may have used any of our builds. Put on one zero, their energies agreed within 0.13 meV per atom in nine of ten, but about one magnetic run in fifty ended in another state."}, "notes": ["A learned potential took the relaxation's first steps, and DFT finished it. No distortion of lower symmetry was looked for, except any that an order of spins or orbitals brings, so the crystal may be unstable against one.", "The values with spin–orbit coupling rest on a further run, with no atom moved. All the others leave it out.", "The hull is built from a list of measured and predicted phases of these elements, in the same method. Most of those were relaxed by a learned potential and then loosely by DFT, which in a few left the potential's cell as it was.", "In our tests the cohesive energies of 22 transition metals missed by 0.4 eV per atom on average, and a compound carries its elements' errors in proportion.", "The states at the Fermi level are averaged over about 0.1 eV.", "A label such as Mg1 counts that element's sites, in the structure's order.", "The formation energy is relative to hcp Mg, fcc Au and hcp Zn.", "Our list of phases has no other structure of this formula, so none was compared."], "structure": {"cell": {"a": 5.095, "c": 24.987}, "sites": [["Mg", "3a", 0, 0, 0], ["Mg", "3a", 0, 0, 0.126], ["Mg", "3a", 0, 0, 0.5052], ["Au", "3a", 0, 0, 0.6277], ["Zn", "3a", 0, 0, 0.3146], ["Zn", "3a", 0, 0, 0.8145], ["Zn", "9b", 0.1666, 0.8334, 0.3975], ["Zn", "9b", 0.1667, 0.8333, 0.8981]], "relaxed_in": "r²SCAN", "before_relaxation": {"source": "a calculated one from the Alexandria database", "space_group": "R3m", "cell": {"a": 5.157, "c": 25.416}, "sites": [["Mg", "3a", 0, 0, 0], ["Mg", "3a", 0, 0, 0.1269], ["Mg", "3a", 0, 0, 0.5056], ["Au", "3a", 0, 0, 0.6288], ["Zn", "3a", 0, 0, 0.3149], ["Zn", "3a", 0, 0, 0.8149], ["Zn", "9b", 0.1664, 0.8336, 0.3984], ["Zn", "9b", 0.1669, 0.8331, 0.898]]}}, "values": {"formation_energy_eV_per_atom": -0.161, "energy_above_hull_meV_per_atom": 33, "cohesive_energy_eV_per_atom": 1.86, "band_gap_eV": 0.0, "states_at_fermi_level_per_eV_per_atom": 0.24, "unenhanced_sommerfeld_coefficient_mJ_per_K2_per_mol_of_atoms": 0.56, "density_g_per_cm3": 7.03, "volume_Å3_per_atom": 15.61, "magnetic_order": "none", "formation_energy_with_spin_orbit_eV_per_atom": -0.163, "band_gap_with_spin_orbit_eV": 0.0, "states_at_fermi_level_with_spin_orbit_per_eV_per_atom": 0.24, "dimensions_of_bonding": 3, "is_polar": true, "nearest_neighbours_Å": {"Zn–Zn": 2.54, "Mg–Zn": 2.94, "Au–Zn": 2.97}, "neighbours": {"Mg1": "12 Zn (3 at 2.94, 3 at 2.98 and 6 at 3.01 Å), 3 Au at 3.10 Å and 1 Mg at 3.15 Å", "Mg2": "12 Zn (6 at 2.98, 3 at 2.99 and 3 at 3.02 Å) and 4 Mg (1 at 3.15 and 3 at 3.16 Å)", "Mg3": "12 Zn (6 at 2.95, 3 at 3.00 and 3 at 3.07 Å), 1 Au at 3.06 Å and 3 Mg at 3.16 Å", "Au": "12 Zn (3 at 2.97, 3 at 2.98 and 6 at 2.99 Å) and 4 Mg (1 at 3.06 and 3 at 3.10 Å)", "Zn1": "6 Zn (3 at 2.54 and 3 at 2.55 Å), 3 Mg at 2.98 Å and 3 Au at 2.98 Å [icosahedron]", "Zn2": "6 Zn (3 at 2.55 and 3 at 2.56 Å) and 6 Mg (3 at 2.99 and 3 at 3.00 Å) [icosahedron]", "Zn3": "6 Zn (1 at 2.54, 4 at 2.55 and 1 at 2.56 Å), 1 Au at 2.97 Å and 5 Mg (2 at 2.98, 2 at 3.01 and 1 at 3.07 Å) [icosahedron]", "Zn4": "6 Zn at 2.55 Å, 4 Mg (1 at 2.94, 2 at 2.95 and 1 at 3.02 Å) and 2 Au at 2.99 Å [icosahedron]"}, "lowest_mixture_of_other_formulas": [{"formula": "Mg2AuZn3", "space_group": "R-3m", "share_of_atoms": 0.5, "formation_energy_eV_per_atom": -0.299, "structure_is_by_analogy": true}, {"formula": "Mg2Zn11", "space_group": "Pm-3", "share_of_atoms": 0.464, "formation_energy_eV_per_atom": -0.084, "structure_is_from": "the Materials Project"}, {"formula": "MgZn2", "space_group": "P6_3/mmc", "share_of_atoms": 0.036, "formation_energy_eV_per_atom": -0.165, "structure_is_from": "the Materials Project"}], "energy_above_that_mixture_meV_per_atom": 33}, "notes_on_the_results": {"notes": ["No lower state came from starting with parallel spins."]}, "run_times": {"relaxation_and_ground_state": ["The learned potential PET-MAD, first guess at the structure, which DFT may not use (12 atoms): 17 s on 4 vCPUs (AMD EPYC).", "r²SCAN single point, 5 runs (12 atoms): from 12 s (196 k-points, light settings) to 25 s (500 k-points) on 4 vCPUs (AMD EPYC), summing to 96 s.", "r²SCAN relaxation, 2 runs (12 atoms): 11 s (242 k-points, 5 steps) and 14 s (500 k-points, 4 steps) on 16 vCPUs (AMD EPYC).", "r²SCAN single point with band energies (12 atoms, 256 k-points, bands at 150 k-points): 19 s on 16 vCPUs (AMD EPYC).", "r²SCAN single point with density of states (12 atoms, 108 k-points, 864-point k-mesh for the density of states): 13 s on 16 vCPUs (AMD EPYC).", "r²SCAN+SOC single point with density of states (12 atoms, 108 k-points, 864-point k-mesh for the density of states): 31 s on 16 vCPUs (AMD EPYC).", "Together these used 31 vCPU-minutes."]}}